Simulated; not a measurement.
{"formula": "Ca2MgSi2O7", "space_group": "P-42_1m", "property": "cell", "units": {"volume": "Å³ per atom", "a": "Å", "c": "Å"}, "notes": ["A calculated cell leaves out zero-point and thermal expansion, unless its method names them.", "The starting structure is a calculated one from the Materials Project, with 24 atoms in the primitive cell.", "A method without structure_from relaxed the crystal itself. Its time sums all of its runs on this crystal, with any search of magnetic orders. A method with structure_from starts from that ground state, whose runs its time leaves out, and so does one with relaxed_again_from, which then relaxes the crystal by its own method. Runs on elements and free atoms, which many crystals share, are mostly left out too. Machines differ, so like runs' times can differ severalfold. K-points are counted before symmetry."], "calculated": {"the local density approximation": [{"method": "LDA", "program": "our DFT code", "values": {"volume": 12.17, "a": 7.72, "c": 4.902}, "vCPU_hours": 0.16, "longest_run": "Our DFT code, LDA relaxation (24 atoms, 45 k-points, 7 steps): 48 s on 4 vCPUs (AMD EPYC)"}], "GGAs": [{"method": "AM05", "program": "VASP 6.6.1", "values": {"volume": 12.82, "a": 7.842, "c": 5.004}}, {"method": "BLYP", "program": "our DFT code", "values": {"volume": 13.43, "a": 7.951, "c": 5.096}, "vCPU_hours": 0.24, "longest_run": "Our DFT code, BLYP relaxation (24 atoms, 45 k-points, 10 steps): 1.8 min on 4 vCPUs (Intel Xeon)"}, {"method": "PBE", "program": "our DFT code", "values": {"volume": 13.13, "a": 7.899, "c": 5.051}, "vCPU_hours": 0.21, "longest_run": "Our DFT code, PBE relaxation (24 atoms, 45 k-points, 9 steps): 90 s on 4 vCPUs (Intel Xeon)"}, {"method": "PBEsol", "program": "our DFT code", "values": {"volume": 12.67, "a": 7.817, "c": 4.977}, "vCPU_hours": 0.19, "longest_run": "Our DFT code, PBEsol relaxation (24 atoms, 45 k-points, 7 steps): 49 s on 4 vCPUs (AMD EPYC)"}, {"method": "revPBE", "program": "our DFT code", "values": {"volume": 13.53, "a": 7.969, "c": 5.113}, "vCPU_hours": 0.23, "longest_run": "Our DFT code, revPBE relaxation (24 atoms, 45 k-points, 9 steps): 69 s on 4 vCPUs (AMD EPYC)"}, {"method": "RPBE", "program": "our DFT code", "values": {"volume": 13.65, "a": 7.99, "c": 5.132}, "vCPU_hours": 0.22, "longest_run": "Our DFT code, RPBE relaxation (24 atoms, 45 k-points, 9 steps): 70 s on 4 vCPUs (AMD EPYC)"}], "GGAs with dispersion forces": [{"method": "BEEF-vdW", "program": "VASP 6.6.1", "values": {"volume": 13.25, "a": 7.919, "c": 5.072}}, {"method": "optB86b-vdW", "program": "VASP 6.6.1", "values": {"volume": 12.77, "a": 7.835, "c": 4.994}}, {"method": "optB88-vdW", "program": "VASP 6.6.1", "values": {"volume": 12.83, "a": 7.845, "c": 5.002}}, {"method": "PBE+D3", "program": "our DFT code", "values": {"volume": 12.77, "a": 7.832, "c": 4.997}, "vCPU_hours": 0.21, "longest_run": "Our DFT code, PBE+D3 relaxation (24 atoms, 45 k-points, 7 steps): 68 s on 4 vCPUs (Intel Xeon)"}, {"method": "rev-vdW-DF2", "program": "VASP 6.6.1", "values": {"volume": 12.81, "a": 7.842, "c": 4.999}}, {"method": "revPBE+D3", "program": "our DFT code", "values": {"volume": 12.8, "a": 7.836, "c": 5.002}, "vCPU_hours": 0.21, "longest_run": "Our DFT code, revPBE+D3 relaxation (24 atoms, 45 k-points, 7 steps): 54 s on 4 vCPUs (AMD EPYC)"}, {"method": "rVV10", "program": "VASP 6.6.1", "values": {"volume": 12.98, "a": 7.876, "c": 5.022}}, {"method": "vdW-DF-cx", "program": "VASP 6.6.1", "values": {"volume": 12.75, "a": 7.831, "c": 4.988}}, {"method": "vdW-DF2", "program": "VASP 6.6.1", "values": {"volume": 13.38, "a": 7.949, "c": 5.083}}, {"method": "vdW-DF3-opt2", "program": "VASP 6.6.1", "values": {"volume": 12.73, "a": 7.828, "c": 4.987}}], "meta-GGAs": [{"method": "LAK", "program": "VASP 6.6.1", "values": {"volume": 12.77, "a": 7.835, "c": 4.994}}, {"method": "MS2", "program": "VASP 6.6.1", "values": {"volume": 12.71, "a": 7.819, "c": 4.988}}, {"method": "revTPSS", "program": "VASP 6.6.1", "values": {"volume": 12.87, "a": 7.855, "c": 5.004}}, {"method": "r²SCAN", "program": "our DFT code", "values": {"volume": 12.7, "a": 7.821, "c": 4.984}, "vCPU_hours": 0.19, "longest_run": "Our DFT code, r²SCAN single point (24 atoms, 45 k-points, spin-polarised): 37 s on 4 vCPUs (AMD EPYC)"}, {"method": "r²SCAN", "program": "VASP 6.6.1", "values": {"volume": 12.69, "a": 7.818, "c": 4.983}}, {"method": "r²SCAN+D3", "program": "our DFT code", "values": {"volume": 12.54, "a": 7.79, "c": 4.961}, "vCPU_hours": 0.31, "longest_run": "Our DFT code, r²SCAN+D3 single point (24 atoms, 45 k-points, spin-polarised): 65 s on 4 vCPUs (Intel Xeon)"}, {"method": "r²SCAN+D4", "program": "our DFT code", "values": {"volume": 12.59, "a": 7.799, "c": 4.968}, "vCPU_hours": 0.26, "longest_run": "Our DFT code, r²SCAN+D4 single point (24 atoms, 45 k-points, spin-polarised): 47 s on 4 vCPUs (AMD EPYC)"}, {"method": "r²SCAN+rVV10", "program": "our DFT code", "values": {"volume": 12.57, "a": 7.796, "c": 4.963}, "vCPU_hours": 0.43, "longest_run": "Our DFT code, r²SCAN+rVV10 single point (24 atoms, 45 k-points, spin-polarised): 77 s on 4 vCPUs (Intel Xeon)"}, {"method": "SCAN", "program": "VASP 6.6.1", "values": {"volume": 12.6, "a": 7.799, "c": 4.971}}], "hybrid functionals": [{"method": "B3LYP", "program": "our DFT code", "values": {"volume": 13.04, "a": 7.878, "c": 5.043}, "vCPU_hours": 1.3, "longest_run": "Our DFT code, B3LYP relaxation (24 atoms, 12 k-points, 7 steps): 3.2 min on 16 vCPUs (Intel Xeon)"}, {"method": "HSE06", "program": "our DFT code", "values": {"volume": 12.8, "a": 7.834, "c": 5.006}, "vCPU_hours": 1.1, "longest_run": "Our DFT code, HSE06 relaxation (24 atoms, 12 k-points, 6 steps): 1.8 min on 16 vCPUs (AMD EPYC)"}, {"method": "HSE06+D3", "program": "our DFT code", "values": {"volume": 12.41, "a": 7.758, "c": 4.947}, "vCPU_hours": 1.6, "longest_run": "Our DFT code, HSE06+D3 relaxation (24 atoms, 12 k-points, 5 steps): 3.9 min on 16 vCPUs (Intel Xeon)"}, {"method": "HSEsol", "program": "our DFT code", "values": {"volume": 12.47, "a": 7.775, "c": 4.952}, "vCPU_hours": 0.99, "longest_run": "Our DFT code, HSEsol relaxation (24 atoms, 12 k-points, 5 steps): 2.3 min on 16 vCPUs (Intel Xeon)"}, {"method": "PBE0", "program": "our DFT code", "values": {"volume": 12.79, "a": 7.833, "c": 5.002}, "vCPU_hours": 1.6, "longest_run": "Our DFT code, PBE0 relaxation (24 atoms, 12 k-points, 5 steps): 4.5 min on 16 vCPUs (Intel Xeon)"}, {"method": "r²SCAN0", "program": "our DFT code", "values": {"volume": 12.55, "a": 7.788, "c": 4.964}, "vCPU_hours": 1.4, "longest_run": "Our DFT code, r²SCAN0 relaxation (24 atoms, 12 k-points, 7 steps): 3.9 min on 16 vCPUs (AMD EPYC)"}, {"method": "r²SCANh", "program": "our DFT code", "values": {"volume": 12.64, "a": 7.807, "c": 4.976}, "vCPU_hours": 0.9, "longest_run": "Our DFT code, r²SCANh relaxation (24 atoms, 12 k-points, 6 steps): 2.2 min on 16 vCPUs (Intel Xeon)"}], "quantum Monte Carlo and coupled clusters": [{"method": "AFQMC", "program": "Our DFT code; VASP 6.6.1", "structure_from": "r²SCAN", "calculation": "AFQMC on the volume", "qualified_as": {"volume": "in a supercell of 24 atoms, carried to the infinite crystal by the RPA"}, "uncertainty_of_the_calculation": {"volume": 0.14}, "notes": ["Our DFT code calculated the energy by auxiliary-field quantum Monte Carlo (AFQMC) at 11.49, 12.70 and 14.04 Å³ per atom, in a supercell of 24 atoms at one k-point, with a basis made from PBEsol's orbitals. VASP carried it to the infinite crystal by the random-phase approximation (RPA) on Hartree–Fock orbitals. The cell's shape changes as it does under a slight pressure in r²SCAN. At each volume, r²SCAN relaxed the atoms."], "values": {"volume": 12.74}}]}, "without_a_value": [{"methods": ["OFR2 in VASP"], "why": "Our set-up doesn't run it."}]}